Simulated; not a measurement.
{"material": "GaN with Ca on 25% of the cation sites and Ti on 25% of the cation sites, stress-free", "wanted": "its permittivity, stiffness and piezoelectric constants", "series": ["GaN with 12 X on cation sites and 12 Ti on cation sites, in a cell of 48 formula units, stress-free: the element X changes", "GaN with n Ca on cation sites and n Ti on cation sites, in a cell of 48 formula units, stress-free: the number n changes", "GaN with 12 Ca on cation sites and 12 X on cation sites, in a cell of 48 formula units, stress-free: the element X changes"], "method": "Plane-wave PAW DFT in our DFT code, at 0 K, in a neutral periodic cell of 48 formula units, Ga24Ca12Ti12N48, with a smooth cutoff centred at 570 eV (510 in HSE06). Structures were searched with the learned potential PET-MAD, and relaxed on the forces of r²SCAN+rVV10. The cations are in one fixed quasi-random arrangement. The cell's a and c are relaxed, and it keeps its hexagonal shape. Values in r²SCAN, PBEsol, LDA and HSE06 are each relaxed again in that functional, on its own lattice. Gaps are between the last filled and the first empty level on four k-points that include Γ, after a search for lower electronic states. Optical permittivities and Born charges are by perturbation theory, on k-points that our DFT code refines. The ions' harmonic response, the stiffness and the Berry phases are by finite differences on a shifted 2×2×2 k-mesh, and in HSE06 on those four points.", "definitions": "Permittivities are relative and at fixed strain, stiffnesses are at fixed field, and piezoelectric constants are the proper ones. All are those of one domain, with no part from moving walls, hopping defects or a change of phase. Axis 3 is c, from a cation to the anion that it bonds along c, and the tensors are averaged about it. d33f = e33/C33 and e31f = e31 − e33·C13/C33 are a clamped film's, kt² = e33²/(e33² + ε₀·ε33·C33), and the sound speed is the longitudinal one at open circuit. The effective polar frequency is that at which one vibration with all the Born charges' strength would give the ions' part of the permittivity. The shifts are means along axis 3, for a field or a strain along it, and linearity is tested only there. Coordinations are Hoppe's effective ones.", "known_errors": ["Mean errors of r²SCAN+rVV10 against measurements at room temperature, with marks that were set beforehand: undoped wurtzites' stiffness, 5% on 15 values (mark 10%); undoped wurtzites' piezoelectric constants, 17% on 6 values (mark 20%); undoped wurtzites' static permittivity, 8% on 5 values (mark 15%); d33 in wurtzite alloys other than AlScN, 57% on 4 values (mark 30%), which misses; their gain in d33, 37% on 6 changes with doping (mark 50%); wurtzites' optical permittivity, 12% on 11 values (mark 10%) and 37% on 5 changes with doping (mark 50%), which misses.", "For GaN alone, the sizes were off by these amounts: static permittivity +0 to +1% (2 values); stiffness −2 to +5% (5 values); optical permittivity +1% (1 value).", "Most alloys' measured values are films' or resonators', and laboratories differ by up to about half, so that error may not all be the method's. Strained films, GaN's piezoelectric constants and hosts other than AlN, GaN and ZnO weren't checked against measurements.", "Against denser k-meshes, in three alloys, the semilocal permittivities, stiffnesses and e33 moved by 0.2% at most, and the shears' e by under 2%.", "In 8 polar cells VASP, along our DFT code's patterns of shifts, differed on average by 12.6% in the ions' part of ε33, 1.2% in e33 and 0.3% in C33.", "In 12 nitride alloys, the standard deviation between two or three quasi-random arrangements was 0 to 8% in e33, 1 to 12% in d33f and 0 to 5% in ε33."], "phases": {"wurtzite": {"static_permittivity_33": {"r²SCAN+rVV10": 14.19, "r²SCAN": 14.29, "PBEsol": 15.16, "LDA": 14.8, "HSE06": 13.85}, "static_permittivity_11": {"r²SCAN+rVV10": 12.12, "r²SCAN": 12.21, "PBEsol": 12.89, "LDA": 12.57, "HSE06": 11.73}, "optical_permittivity_33": {"r²SCAN+rVV10": 6.15, "r²SCAN": 6.12, "PBEsol": 6.75, "LDA": 6.72, "HSE06": 5.64}, "optical_permittivity_11": {"r²SCAN+rVV10": 6.1, "r²SCAN": 6.07, "PBEsol": 6.67, "LDA": 6.64, "HSE06": 5.58}, "e33_C_per_m2": {"r²SCAN+rVV10": 1.52, "r²SCAN": 1.42, "PBEsol": 1.53, "LDA": 1.65, "HSE06": 1.4}, "e31_C_per_m2": {"r²SCAN+rVV10": -0.47, "r²SCAN": -0.44, "PBEsol": -0.47, "LDA": -0.51, "HSE06": -0.43}, "e15_C_per_m2": {"r²SCAN+rVV10": -0.27, "r²SCAN": -0.24, "PBEsol": -0.26, "LDA": -0.29, "HSE06": -0.23}, "d33_pm_per_V": {"r²SCAN+rVV10": 14.8, "r²SCAN": 13.4, "PBEsol": 16.1, "LDA": 17.4, "HSE06": 12.5}, "d31_pm_per_V": {"r²SCAN+rVV10": -6.0, "r²SCAN": -5.5, "PBEsol": -6.5, "LDA": -7.0, "HSE06": -5.0}, "d15_pm_per_V": {"r²SCAN+rVV10": -4.2, "r²SCAN": -3.7, "PBEsol": -4.4, "LDA": -4.6, "HSE06": -3.4}, "d33f_pm_per_V": {"r²SCAN+rVV10": 7.85, "r²SCAN": 7.33, "PBEsol": 8.39, "LDA": 8.71, "HSE06": 7.0}, "e31f_C_per_m2": {"r²SCAN+rVV10": -1.35, "r²SCAN": -1.24, "PBEsol": -1.37, "LDA": -1.53, "HSE06": -1.19}, "thickness_coupling_kt2_percent": {"r²SCAN+rVV10": 8.7, "r²SCAN": 7.6, "PBEsol": 8.7, "LDA": 9.9, "HSE06": 7.4}, "C33_GPa": {"r²SCAN+rVV10": 193, "r²SCAN": 194, "PBEsol": 182, "LDA": 189, "HSE06": 199}, "C11_GPa": {"r²SCAN+rVV10": 229, "r²SCAN": 227, "PBEsol": 219, "LDA": 232, "HSE06": 234}, "C12_GPa": {"r²SCAN+rVV10": 126, "r²SCAN": 122, "PBEsol": 121, "LDA": 130, "HSE06": 123}, "C13_GPa": {"r²SCAN+rVV10": 112, "r²SCAN": 109, "PBEsol": 108, "LDA": 117, "HSE06": 109}, "C44_GPa": {"r²SCAN+rVV10": 64, "r²SCAN": 64, "PBEsol": 60, "LDA": 63, "HSE06": 67}, "sound_speed_along_c_km_per_s": {"r²SCAN+rVV10": 6.81, "r²SCAN": 6.81, "PBEsol": 6.6, "LDA": 6.68, "HSE06": 6.88}, "gap_eV": {"r²SCAN+rVV10": 1.81, "r²SCAN": 1.82, "PBEsol": 1.55, "LDA": 1.51, "HSE06": 2.76}, "lattice_constants_A": {"r²SCAN+rVV10": [3.371, 5.237], "r²SCAN": [3.377, 5.257], "PBEsol": [3.369, 5.235], "LDA": [3.338, 5.179], "HSE06": [3.373, 5.255]}, "what_explains_them_in_r²SCAN+rVV10": {"c_over_a": 1.554, "mean_u": 0.3905, "least_and_most_buckling_of_a_column_A": [0.18, 0.76], "volume_per_cation_site_A3": 25.77, "density_g_per_cm3": 4.566, "by_element": {"Ga": {"coordination": 3.9, "bond_A": 1.961, "bader_charge_e": 1.63, "born_charge_11_33_e": [2.81, 2.89], "shift_against_N_pm_per_MV_per_cm": 0.36, "shift_against_N_pm_per_percent_of_strain": 0.78}, "Ca": {"coordination": 4.1, "bond_A": 2.311, "bader_charge_e": 1.46, "born_charge_11_33_e": [2.26, 2.36], "shift_against_N_pm_per_MV_per_cm": 0.58, "shift_against_N_pm_per_percent_of_strain": 2.64}, "Ti": {"coordination": 3.7, "bond_A": 1.917, "bader_charge_e": 2.0, "born_charge_11_33_e": [3.52, 3.55], "shift_against_N_pm_per_MV_per_cm": 0.27, "shift_against_N_pm_per_percent_of_strain": 1.23}, "N": {"coordination": 3.3, "bond_A": 1.965, "bader_charge_e": -1.68, "born_charge_11_33_e": [-2.85, -2.92]}}, "largest_shear_stress_that_the_held_shape_leaves_GPa": 1.8, "effective_polar_frequency_11_33_per_cm": [501, 440], "ions'_part_of_the_permittivity_33": {"linear": 8.04, "between fields of ±1 MV/cm": 8.04}, "with_the_ions_clamped": {"e33_C_per_m2": -0.85, "C33_GPa": 324}, "ions'_part_of_e33_C_per_m2": {"linear": 2.36, "between strains of ±0.5%": 2.36}}}}, "changes": {"from": "GaN, stress-free", "the wurtzite phase's static permittivity along c": {"r²SCAN+rVV10": 3.65, "r²SCAN": 3.66, "PBEsol": 3.97, "LDA": 4.1, "HSE06": 3.57, "methods_agree_on_the_sign": "yes"}, "the wurtzite phase's e33, in C/m²": {"r²SCAN+rVV10": 0.73, "r²SCAN": 0.69, "PBEsol": 0.78, "LDA": 0.84, "HSE06": 0.63, "methods_agree_on_the_sign": "yes"}, "the wurtzite phase's d33 with its plane clamped, in pm/V": {"r²SCAN+rVV10": 5.89, "r²SCAN": 5.51, "PBEsol": 6.43, "LDA": 6.73, "HSE06": 5.08, "methods_agree_on_the_sign": "yes"}, "the wurtzite phase's thickness coupling kt², in %": {"r²SCAN+rVV10": 7.1, "r²SCAN": 6.2, "PBEsol": 7.2, "LDA": 8.2, "HSE06": 5.8, "methods_agree_on_the_sign": "yes"}, "the wurtzite phase's C33, in GPa": {"r²SCAN+rVV10": -211, "r²SCAN": -205, "PBEsol": -200, "LDA": -220, "HSE06": -202, "methods_agree_on_the_sign": "yes"}}, "r²SCAN+rVV10_structure_of_the_wurtzite_phase": {"cell_A": [[10.112, 0.0, 0.0], [0.0, 11.677, 0.0], [0.0, 0.0, 10.475]], "fractional_positions": {"Ga": "0.9927 0.0019 0.0014; 0.1739 0.2449 0.0013; 0.9923 0.0097 0.4994; 0.1594 0.2561 0.5065; 0.9921 0.1769 0.7515; 0.1514 0.4129 0.7471; 0.9828 0.6589 0.2556; 0.9941 0.4975 0.5070; 0.9958 0.6544 0.7427; 0.3369 0.1689 0.2604; 0.5075 0.4162 0.2646; 0.5022 0.2532 0.5026; 0.5051 0.9258 0.2631; 0.5167 0.9120 0.7502; 0.8311 0.2554 0.9913; 0.6724 0.0035 0.5060; 0.8395 0.2483 0.5070; 0.6709 0.1712 0.7474; 0.8318 0.4163 0.7455; 0.6687 0.4952 0.0023; 0.8204 0.9160 0.2655; 0.6748 0.4977 0.5035; 0.8357 0.7501 0.5059; 0.6803 0.6629 0.7476", "Ca": "0.9951 0.1698 0.2333; 0.1666 0.4207 0.2440; 0.1496 0.9152 0.2347; 0.1402 0.9082 0.7557; 0.3456 0.9935 0.9900; 0.3315 0.9950 0.4930; 0.3347 0.1616 0.7349; 0.5102 0.4156 0.7463; 0.3293 0.4960 0.9962; 0.3379 0.6888 0.7420; 0.6927 0.0048 0.0009; 0.8398 0.7544 0.9845", "Ti": "0.9912 0.4945 0.9909; 0.1645 0.7389 0.0153; 0.1494 0.7449 0.4927; 0.5084 0.2550 0.0091; 0.5099 0.7442 0.0085; 0.3397 0.6660 0.2570; 0.3248 0.4982 0.5075; 0.5168 0.7504 0.4964; 0.6651 0.1686 0.2587; 0.8227 0.4185 0.2489; 0.6691 0.6666 0.2552; 0.8368 0.9247 0.7289", "N": "0.9510 0.9912 0.1757; 0.1915 0.2413 0.1810; 0.9992 0.1722 0.4501; 0.1620 0.4269 0.4604; 0.9744 0.0244 0.6804; 0.1416 0.2598 0.6903; 0.9995 0.1679 0.9461; 0.1343 0.4041 0.9428; 0.9654 0.5048 0.1775; 0.1606 0.7100 0.2028; 0.9846 0.6571 0.4407; 0.1305 0.8993 0.4586; 0.9916 0.4955 0.6925; 0.1372 0.7308 0.6641; 0.0249 0.6475 0.9309; 0.1428 0.8939 0.9892; 0.3508 0.0060 0.2256; 0.5083 0.2537 0.2082; 0.3303 0.1941 0.4483; 0.5068 0.4222 0.4538; 0.3461 0.9640 0.7224; 0.5243 0.2400 0.6764; 0.3495 0.1944 0.9507; 0.5194 0.4074 0.9673; 0.3645 0.5168 0.2214; 0.5088 0.7521 0.2061; 0.3378 0.6707 0.4510; 0.5318 0.9026 0.4468; 0.3101 0.4944 0.6833; 0.5418 0.7544 0.6706; 0.3358 0.6927 0.9686; 0.5333 0.8822 0.9367; 0.6630 0.0086 0.2204; 0.8033 0.2683 0.1823; 0.6753 0.1672 0.4418; 0.8350 0.4130 0.4361; 0.6702 0.0057 0.6942; 0.8308 0.2564 0.6936; 0.6682 0.1874 0.9348; 0.8296 0.4186 0.9363; 0.6669 0.5048 0.1987; 0.8220 0.7471 0.2113; 0.6757 0.6627 0.4389; 0.8309 0.9154 0.4533; 0.6944 0.5120 0.6814; 0.8409 0.7484 0.6960; 0.6490 0.6483 0.9352; 0.8644 0.9281 0.8974"}}, "run_times": ["one phase's search with PET-MAD, and its r²SCAN+rVV10 relaxations in our DFT code, 2 runs (96 atoms): 158 to 288 s each on 8 vCPUs (AMD EPYC).", "r²SCAN+rVV10 relaxations and responses to fields and strains, for 1 phase, in our DFT code (96 atoms): 151 s on one H200.", "the phases relaxed again in r²SCAN, in our DFT code, with steps from PET-MAD (96 atoms): 50 s on 8 vCPUs (AMD EPYC).", "r²SCAN relaxations and responses to fields and strains, for 1 phase, in our DFT code (96 atoms): 94 s on one H200.", "the phases relaxed again in PBEsol, in our DFT code, with steps from PET-MAD (96 atoms): 74 s on 8 vCPUs (AMD EPYC).", "PBEsol relaxations and responses to fields and strains, for 1 phase, in our DFT code (96 atoms): 75 s on one H200.", "the phases relaxed again in LDA, in our DFT code, with steps from PET-MAD (96 atoms): 54 s on 8 vCPUs (AMD EPYC).", "LDA relaxations and responses to fields and strains, for 1 phase, in our DFT code (96 atoms): 76 s on one H200.", "HSE06 relaxations and responses to fields and strains, for 1 phase, in our DFT code (96 atoms): 220 s on one H200."]}